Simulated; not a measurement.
{"formula": "Mg3Pd2Sn3", "space_group": "Cmcm", "property": "Bader charges", "method": {"name": "r²SCAN, with Bader's analysis of the density", "program": "our DFT code", "known_error": "In our tests on over 100 crystals, our DFT code's and VASP's mean charges of an element differed by 0.01 e in the median, and by about 0.3 e at most, in perchlorates, where our DFT code's match a calculation with all the electrons."}, "notes": ["Sites are numbered by element in the order of the structure's list, and are given only where an element's atoms differ by 0.05 e or more.", "A Bader charge is not an oxidation state: in a salt it's usually smaller, and in an alloy it also counts how the atoms share the space.", "Our own script averages the atoms' charges, and gives any maximum of the density on a bond between two like atoms of a non-metal or metalloid to those atoms.", "Electrons between the atoms, as in an electride, count as an atom's unless the density has a maximum there.", "The values leave out spin–orbit coupling.", "The remaining notes are on the crystal's structure and ground state.", "r²SCAN puts grey tin, the reference for Sn, about 0.1 eV per atom too far below white tin, the metal (against the real difference in Mehl et al., arXiv:2010.07168). So a metal's formation energy can be about 0.1 eV too high for each Sn atom, as our fit to measured intermetallics also finds, with a wide scatter. That changes its energy above the hull only where elemental Sn is a competing phase."], "structure": {"cell": {"a": 4.246, "b": 9.844, "c": 16.251}, "sites": [["Mg", "4c", 0, 0.1759, 0.25], ["Mg", "8f", 0, 0.4443, 0.1271], ["Pd", "8f", 0, 0.2689, 0.6164], ["Sn", "4c", 0, 0.8874, 0.25], ["Sn", "8f", 0, 0.1376, 0.035]], "relaxed_in": "r²SCAN", "starting_structure": "a calculated one from the Alexandria database"}, "values": {"mean_charges_e": {"Mg": 1.56, "Pd": -1.5, "Sn": -0.56}, "charges_of_unlike_sites_e": {"Sn1": -1.58, "Sn2": -0.05}, "mean_basin_volumes_Å3": {"Mg": 7.3, "Pd": 28.4, "Sn": 30.4}}, "ground_state": {"method": "r²SCAN", "program": "our DFT code", "energy_above_hull_meV_per_atom": 86, "magnetic_order": "none"}, "run_times": {"this_property": ["Our DFT code, r²SCAN single point with Bader charges (16 atoms, 324 k-points): 18 s on 16 vCPUs (AMD EPYC)."]}}